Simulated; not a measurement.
{"formula": "K3Sm2DyS6", "space_group": "C2/m", "property": "refractive index and optical absorption", "method": {"name": "r²SCAN+rVV10 by independent particles, moved to HSE06's gap, without excitons, local fields, phonons or spin–orbit coupling", "program": "our DFT code", "known_error": "We have no test with 4f electrons held in the core, and in our tests on 54 other crystals with direct gaps over 1.2 eV, it missed the refractive index measured below the gap by 3% on average."}, "notes": ["The 4f electrons of Sm and Dy are held in the core, so every transition from or to them is missing, and the real crystal can absorb light below these onsets.", "The onsets share the error of HSE06's gap. In our tests on six semiconductors with 4f electrons in the core, HSE06's gap was narrower than the measured one, mostly an edge of absorption, by 0.35 eV on average and by up to 0.6.", "Coordinates of k are in the reciprocal axes of the conventional cell.", "The remaining notes are on the crystal's structure and ground state.", "Sm and Dy are calculated as trivalent, with their 4f electrons held in the core, so those moments and levels are left out. Their PAW files are pslibrary's, regenerated with an added f projector that was set by agreement with VASP.", "Sm's empty 4f level may really lie below the conduction band, and narrow the gap.", "The gap in r²SCAN+rVV10 is usually too narrow, unless a real 4f level lies inside it."], "structure": {"cell": {"a": 7.065, "b": 12.237, "c": 7.647, "beta": 107.94}, "sites": [["K", "2a", 0, 0, 0], ["K", "4g", 0, 0.3326, 0], ["Sm", "4h", 0, 0.1666, 0.5], ["Dy", "2d", 0, 0.5, 0.5], ["S", "4i", 0.2411, 0, 0.707], ["S", "8j", 0.2329, 0.336, 0.7069]], "relaxed_in": "r²SCAN+rVV10", "starting_structure": "a calculated one from the Alexandria database"}, "values": {"refractive_index_at_long_wavelengths": 2.17, "electronic_permittivity": 4.7, "refractive_index_at_589_nm": 2.27, "refractive_index_at_589_nm_by_polarisation": {"perpendicular to the ab plane": 2.18, "along b": 2.32, "along a": 2.32}, "birefringence_at_long_wavelengths": 0.112, "birefringence_at_589_nm": 0.141, "abbe_number": 15, "onset_of_direct_absorption_at_1_per_μm_eV": 3.76, "onset_above_band_gap_eV": 0.59, "onset_of_direct_absorption_at_10_per_μm_eV": 3.86, "direct_absorption_at_589_nm_per_μm": 0, "efficiency_of_an_ideal_solar_cell_0.5_μm_thick_by_direct_absorption_percent": 0.3}, "ground_state": {"method": "r²SCAN+rVV10", "program": "our DFT code", "energy_above_hull_meV_per_atom": 1, "magnetic_order_without_4f_moments": "none"}, "notes_on_the_results": {"notes": ["Every transition is moved up by 0.62 eV, which makes the least direct gap 3.55 eV, as in HSE06. The band gap in HSE06 is 3.16 eV, and without phonons nothing is absorbed between the two.", "The transition across r²SCAN+rVV10's least direct gap, at a point near k = (0, 0.89, 0), is forbidden or nearly so: its Kane energy 2|p|²/m is under 0.01 eV. The first transition at that point whose mean Kane energy is 1 eV or more lies 0.32 eV higher.", "The polarisations' onsets lie close together: their spread, from where one reaches 1 per μm to where all do, is 0.06 eV.", "Up to 11 eV, the mean ε₂, smoothed by 0.1 eV, has peaks of 7.1 at 4.5 eV, 7.8 at 7.4 eV and 7.5 at 8.2 eV.", "Sunlight (AM1.5G) offers 1.2 mA/cm² above the band gap of 3.16 eV, of which a film 500 nm thick on a mirror, with no reflection at its front, absorbs 0.1 by direct transitions. With only the radiative loss of a perfect absorber with that gap, a film's efficiency would be 0.3%. With so indirect a gap a real film also absorbs with a phonon's help, as silicon does, and could be far more efficient."]}, "run_times": {"this_property": ["Our DFT code, HSE06 single point with band energies (12 atoms, 36 k-points, bands at 4 k-points): 3.5 min on 16 vCPUs (Intel Xeon).", "Our DFT code, r²SCAN+rVV10 single point with independent-particle optics (12 atoms, 63 k-points, 120 bands, k·p interpolation between the k-points): 2.8 min on 4 vCPUs (Intel Xeon).", "Our DFT code, r²SCAN+rVV10 single point with independent-particle optics (12 atoms, 63 k-points, 1 k-point for the optics, 40 empty bands): 65 s on 4 vCPUs (Intel Xeon).", "Together these used 72 vCPU-minutes."]}}